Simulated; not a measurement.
{"formula": "Tl5Te2Cl", "space_group": "I4/mcm", "property": "refractive index and optical absorption", "method": {"name": "r²SCAN+rVV10 by independent particles, moved to HSE06's gap, without excitons, local fields, phonons or spin–orbit coupling", "program": "dft"}, "notes": ["The remaining notes are on the crystal's structure and ground state.", "The ground state's two gaps alone don't show whether spin–orbit coupling has inverted the bands."], "caution": "Some of these results are doubtful; see the notes after them.", "structure": {"cell": {"a": 8.999, "c": 12.658}, "sites": [["Tl", "4c", 0, 0, 0], ["Tl", "16l", 0.1487, 0.6487, 0.1564], ["Te", "8h", 0.3448, 0.8448, 0], ["Cl", "4a", 0, 0, 0.25]], "relaxed_in": "r²SCAN+rVV10", "starting_structure": "a calculated one from the Materials Cloud three-dimensional crystals database, as copied in the data set Massive Atomic Diversity"}, "values": {"refractive_index_at_589_nm": null, "onset_of_direct_absorption_at_1_per_μm_eV": null}, "ground_state": {"method": "r²SCAN+rVV10", "program": "dft", "energy_above_hull_meV_per_atom": 8, "magnetic_order": "none"}, "notes_on_the_results": {"notes": ["The unshifted direct gap is under 0.15 eV. The dipoles grow as one over that gap, and a shift doesn't shrink them, so the absorption near the edge can be far too high. So none of the figures in these notes is given as a value.", "Optical spectrum by independent particles, in the DFT code with r²SCAN+rVV10, without excitons, local fields, phonons or spin–orbit coupling. Every transition is moved up by 0.12 eV, which makes the least direct gap 0.24 eV, as in HSE06. The band gap in HSE06 is 0.22 eV, and without phonons nothing is absorbed between the two.", "The transition across r²SCAN+rVV10's least direct gap, at Γ, is forbidden or nearly so: its Kane energy 2|p|²/m is under 0.01 eV. The first one at that point whose mean Kane energy is 1 eV or more lies 0.91 eV higher.", "Averaged over polarisations, absorption reaches 1 per μm (10⁴ cm⁻¹) at 1.27 eV, which is 1.05 eV above the band gap of 0.22 eV, and 10 per μm at 1.80 eV. At 589 nm (2.10 eV) it is 17 per μm. Direct absorption that is under 1 per μm, but can still matter in a thick piece, begins at the least direct gap of 0.24 eV.", "Some polarisation reaches 1 per μm at 1.11 eV, and at 1.28 eV all of them do, a spread of 0.17 eV. By axis, it is first reached at 1.28 eV across c and 1.11 eV along c. In between, the strongest absorption falls back to 1.8 per μm, at 1.27 eV.", "Up to 7 eV, the mean ε₂, smoothed by 0.1 eV, has a peak of 22 at 2.9 eV.", "With the ions held, the mean permittivity is 13.14 in the static limit, for a long-wave index of 3.62 and a birefringence of 0.028. At 589 nm the mean refractive index is 4.71 (4.63 across c and 4.87 along c), with a birefringence of 0.233. That photon's energy lies above the direct gap, so the index there is the real part of a complex one, and can change fast with the wavelength. The mean index doesn't rise from 656 nm to 486, where it is 4.69 and 4.63, so it has no Abbe number.", "Sunlight (AM1.5G) offers 69.0 mA/cm² above the band gap of 0.22 eV, of which a film 500 nm thick on a mirror, with no reflection at its front, absorbs 41.3. With only the radiative loss of a perfect absorber with that gap, the film's efficiency would be 1.0%.", "With Tl, spin–orbit coupling could lower the edge by anything from almost nothing to about 1.2 eV, and no value from this spectrum is corrected for that. If p, d or f levels of Tl and Te form a band edge, spin–orbit coupling mixes them, which can brighten a weak or forbidden transition, though not one that parity forbids, and can shrink the spread between polarisations.", "The remaining notes are on the crystal's structure and ground state.", "Another structure of this formula, one built by analogy with a form of Tl₅Se₂Cl, in space group P4/ncc, lies 6 meV per atom below the crystal.", "In r²SCAN+rVV10, a gap as narrow as this crystal's is often half the real one, or less."], "on_the_method": {"known_error": "Our tests don't cover a spectrum that fails its checks."}}, "run_times": {"this_property": ["HSE06 single point with band energies, 3 runs (16 atoms, 3×3×3 k-mesh): from 43 s (bands at 2 k-points) to 51 s (bands at 3 k-points) on 16 vCPUs (AMD EPYC), summing to 2.3 min.", "r²SCAN+rVV10 single point with independent-particle optics, 2 runs (16 atoms, 75 k-points): 48 s (1 k-point for the optics, 22 empty bands) and 14 min (89 empty bands, k·p interpolation between the k-points) on 4 vCPUs (AMD EPYC).", "Together these used 98 vCPU-minutes."]}}